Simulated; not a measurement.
{"formula": "HfTcCoSn", "space_group": "F-43m", "property": "Bader charges", "method": {"name": "r²SCAN, with Bader's analysis of the density", "program": "our DFT code", "known_error": "In our tests on over 100 crystals, our DFT code's and VASP's mean charges of an element differed by 0.01 e in the median, and by about 0.3 e at most, in perchlorates, where our DFT code's match a calculation with all the electrons."}, "notes": ["A Bader charge is not an oxidation state: in a salt it's usually smaller, and in an alloy it also counts how the atoms share the space.", "Our own script averages the atoms' charges, and gives any maximum of the density on a bond between two like atoms of a non-metal or metalloid to those atoms.", "Electrons between the atoms, as in an electride, count as an atom's unless the density has a maximum there.", "The values leave out spin–orbit coupling.", "The remaining notes are on the crystal's structure and ground state.", "r²SCAN puts the magnetic metals Cr, Fe and Co too low in energy beside many of their compounds, so one that has been made can seem unstable, most of all where that element is among its competing phases. r²SCAN puts grey tin, the reference for Sn, about 0.1 eV per atom too far below white tin, the metal (against the real difference in Mehl et al., arXiv:2010.07168). So a metal's formation energy can be about 0.1 eV too high for each Sn atom, as our fit to measured intermetallics also finds, with a wide scatter. That changes its energy above the hull only where elemental Sn is a competing phase."], "caution": "The crystal's structure or ground state is in some doubt; see the notes after the results.", "values": {"mean_charges_e": {"Hf": 1.47, "Tc": -0.99, "Co": -0.58, "Sn": 0.1}, "mean_basin_volumes_Å3": {"Hf": 13.1, "Tc": 18.9, "Co": 14.5, "Sn": 17.4}}, "structure": {"cell": {"a": 6.347}, "sites": [["Hf", "4a", 0, 0, 0], ["Tc", "4c", 0.25, 0.25, 0.25], ["Co", "4d", 0.75, 0.75, 0.75], ["Sn", "4b", 0.5, 0.5, 0.5]], "relaxed_in": "r²SCAN", "starting_structure": "a calculated one from the Open Quantum Materials Database"}, "ground_state": {"method": "r²SCAN", "program": "our DFT code", "energy_above_hull_meV_per_atom": 71, "magnetic_order": "antiferromagnetic"}, "notes_on_the_results": {"notes": ["The remaining notes are on the crystal's structure and ground state.", "Only some starts reach its moments, and DFT often gives such a metal moments that the real one lacks, so this one's may not be real."]}, "run_times": {"this_property": ["Our DFT code, r²SCAN single point with Bader charges (8 atoms, 1,728 k-points, spin-polarised): 58 s on 16 vCPUs (Intel Xeon)."]}}